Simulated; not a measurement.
{"formula": "Ba2MgBi2", "space_group": "Cmc2_1", "property": "point defect", "of": {"defect": "O on Bi's site", "site": ["Bi", "4a", 0, 0.1686, 0.7278]}, "method": {"name": "r²SCAN+rVV10 supercell at one k-point, searched from several starting structures in PBEsol, corrected for its size, and set against HSE06's band edges", "program": "VASP 6.6.1, with our DFT code for the band edges and the permittivity, and pydefect 0.10.1 for the correction"}, "notes": ["Charges from +1 to −1 were calculated, in a supercell of 50 atoms whose images lie 12.9 Å apart. There, at one mean-value k-point, away from Γ, VASP relaxed 13 defect structures with PBEsol, and then, with r²SCAN+rVV10, the best at each charge that the defect held. A relaxation stops, often at its first step in the second functional, once it is predicted to gain under 4 meV more in the first or 8 meV in the second, and that gain is counted. One that runs out of steps may have up to 50 meV left. The size correction (after Kumagai and Oba) uses a static permittivity of 16.1 to 16.4 by axis. Of two sites it is on the one that is lowest at a charge of +1, by 0.10 eV in PBEsol. Its other charges were started only there, and on another site its levels may differ.", "O₂ is taken as no richer than at 1000 K and 1 bar, and all else is at 0 K.", "Only the nearest neighbours are listed, so longer bonds may be left out.", "The remaining notes are on the crystal's structure and ground state.", "The ground state's two gaps alone don't show whether spin–orbit coupling has inverted the bands.", "Without spin–orbit coupling, the gap in r²SCAN+rVV10 of a compound of Pb, Bi or Po can be far wider than the real one, as it is in PbTe and Bi₂Te₃.", "With spin–orbit coupling a gap in r²SCAN+rVV10 is usually too narrow, unless the bands are inverted, so it needn't be nearer the real one than the gap without."], "caution": "Some of these results are doubtful; see the notes after them.", "structure": {"cell": {"a": 4.996, "b": 18.659, "c": 8.538}, "sites": [["Ba", "4a", 0, 0.0325, 0], ["Ba", "4a", 0, 0.205, 0.3254], ["Mg", "4a", 0, 0.4076, 0.148], ["Bi", "4a", 0, 0.1686, 0.7278], ["Bi", "4a", 0, 0.4372, 0.7929]], "relaxed_in": "r²SCAN+rVV10", "starting_structure": "a calculated one from the Open Quantum Materials Database"}, "values": {"host_band_gap_eV": 0.95, "stable_charges": [1, 0], "transition_levels": [{"charges": "+1/0", "above_valence_band_eV": 0.45, "below_conduction_band_eV": 0.5}], "formation_energy_with_fermi_level_at_valence_band_top_eV": {"+1": 2.01, "0": 2.46, "-1": 3.47}, "formation_energy_with_fermi_level_in_mid_gap_eV": 2.46, "growth_for_these_energies": {"favours_the_defect": "most", "chemical_potentials_from_elements_at_0_K_eV": {"O": -6.05, "Bi": -1.77}, "in_equilibrium_with": ["elemental Mg", "solid Ba₅Bi₃ from the Materials Project", "solid MgO from the Materials Project"]}, "unpaired_electrons": {"+1": 0, "0": 1}, "capture_of_a_carrier": {"charge_before": 1, "captures": "electron", "zero_phonon_line_eV": 0.5, "relaxation_energy_eV": 0.49, "mean_phonon_energy_meV": null, "huang_rhys_factor": null, "classical_barrier_to_nonradiative_capture_eV": null, "emission_peak_if_radiative_eV": null, "emission_width_at_300_K_eV": null}}, "ground_state": {"method": "r²SCAN+rVV10", "program": "our DFT code", "energy_above_hull_meV_per_atom": 0, "magnetic_order": "none"}, "notes_on_the_results": {"notes": ["Aligned by the mean electrostatic potential, HSE06's valence-band top lies 0.16 eV below r²SCAN+rVV10's, and its conduction-band bottom level with r²SCAN+rVV10's, whose gap is 0.79 eV with the supercell's settings. These values leave out spin–orbit coupling, which narrows the ground state's gap by 0.42 eV. Unless it is said below, a deep level stays put while those edges move, so its depth changes by that edge's shift.", "No negative state was found to be stable in the gap (though the crossing (0/−1) lies only 0.06 eV inside the conduction band).", "At a charge of +1, it has 2 Mg at 2.05 Å and 2 Ba at 2.86 to 2.95 Å, where Bi had 2 Mg at 2.95 Å and 4 Ba at 3.44 to 3.54 Å (of which 2 Ba are now 4.74 to 4.79 Å away), and lies 1.3 Å off the site. At a charge of 0, with one unpaired electron and 66% of the atoms' spin on one Mg, three Ba, two Bi and one O, it has 1 Mg at 1.94 Å and 3 Ba at 2.65 to 2.70 Å, where Bi had 2 Mg at 2.95 Å and 4 Ba at 3.44 to 3.54 Å (of which 1 Ba is now 4.70 Å away and 1 Mg is now 4.19 Å away), and lies 1.2 Å off the site, and 2 Ba atoms have moved 1.0 Å towards the defect's site.", "At a charge of +1 the defect can capture an electron from the conduction-band bottom, which frees 0.50 eV. The atoms then rearrange, by 17.7 amu^½ Å in mass-weighted distance, and give 0.49 eV to phonons, so the emission peaks at 0.01 eV. Of that relaxation, 0.06 eV is the correction for the cell's size, mostly for the ions' polarisation beyond it. The motion and its forces are only those within the cell. An atom moves by 1.5 Å or more, so that distance is too long if a like site lies nearer. By the forces that set off that motion, the phonons' mean energy is 13 meV, and so the Huang–Rhys factor is 37. That makes the band 0.19 eV wide at half its height in the cold, and 0.38 eV at 300 K. The two states' parabolas cross 0.00 eV up, which is the classical barrier to capture without light. Any error in HSE06's gap passes into these energies. One pair of parabolas doesn't describe so long a move, so the phonons' energy, the Huang–Rhys factor and the barrier can't be trusted. By these energies so much of what the capture frees goes to phonons that it would hardly give light, so its peak and width are only for information. In our tests in GaN, this method's emission peaks were 0.15 to 0.9 eV too low.", "Another form of this crystal is 3 meV per atom lower, so this one may be unstable to a distortion that this supercell can't hold."], "on_the_method": {"known_error": "Twenty donors' levels were 0.15 eV from measured ones on average, but the seven deeper than 0.1 eV were 0.4 off and the worst 1.4; formation energies were 0.5 eV off for Schottky and Frenkel pairs, nearly all in halides, and a like calculation of neutral oxygen vacancies was 0.8 eV off."}}, "run_times": {"this_property": ["Our DFT code, r²SCAN single point, 2 runs (10 atoms): 17 s (24 k-points) and 34 s (144 k-points) on 4 vCPUs (AMD EPYC).", "Our DFT code, r²SCAN single point with band energies (10 atoms, 60 k-points, bands at 102 k-points): 25 s on 16 vCPUs (AMD EPYC).", "Our DFT code, r²SCAN single point with band energies (10 atoms, 60 k-points, bands at 11 k-points): 23 s on 4 vCPUs (AMD EPYC).", "Our DFT code, HSE06 single point with band energies (10 atoms, 48 k-points, bands at 2 k-points): 2.0 min on 32 vCPUs (AMD EPYC).", "Our DFT code, r²SCAN single point with band energies (10 atoms, 48 k-points, bands at 4 k-points): 14 s on 4 vCPUs (Intel Xeon).", "Our DFT code, r²SCAN DFPT Γ-point phonons, permittivity and Born charges with their ground state (10 atoms, 60 k-points, 540-point k-mesh for the density and further k-points of its own for the field's response): 3.2 min on 16 vCPUs (AMD EPYC).", "pydefect, finite-size charge corrections, 13 runs: 2 to 3 s each on 4 vCPUs (AMD EPYC), summing to 31 s.", "Its runs, timed or not, include those on the perfect crystal, and any on an element, but not those behind its hull of competing phases."]}}